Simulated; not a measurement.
{"formula": "Ca3Au4In2", "space_group": "C2/m", "property": "Bader charges", "method": {"name": "r²SCAN, with Bader's analysis of the density", "program": "our DFT code", "known_error": "In our tests on over 100 crystals, our DFT code's and VASP's mean charges of an element differed by 0.01 e in the median, and by about 0.3 e at most, in perchlorates, where our DFT code's match a calculation with all the electrons."}, "notes": ["Sites are numbered by element in the order of the structure's list, and are given only where an element's atoms differ by 0.05 e or more.", "A Bader charge is not an oxidation state: in a salt it's usually smaller, and in an alloy it also counts how the atoms share the space.", "Our own script averages the atoms' charges, and gives any maximum of the density on a bond between two like atoms of a non-metal or metalloid to those atoms.", "Electrons between the atoms, as in an electride, count as an atom's unless the density has a maximum there.", "The values leave out spin–orbit coupling."], "structure": {"cell": {"a": 11.442, "b": 4.622, "c": 9.031, "beta": 116.25}, "sites": [["Ca", "2a", 0, 0, 0], ["Ca", "4i", 0.3622, 0, 0.3044], ["Au", "4i", 0.0764, 0, 0.4135], ["Au", "4i", 0.2779, 0, 0.9324], ["In", "4i", 0.3418, 0, 0.6729]], "relaxed_in": "r²SCAN", "starting_structure": "a calculated one from the Alexandria database"}, "values": {"mean_charges_e": {"Ca": 1.44, "Au": -1.15, "In": 0.14}, "charges_of_unlike_sites_e": {"Ca1": 1.48, "Ca2": 1.42, "Au1": -1.22, "Au2": -1.08}, "mean_basin_volumes_Å3": {"Ca": 14.3, "Au": 30.6, "In": 24.4}}, "ground_state": {"method": "r²SCAN", "program": "our DFT code", "energy_above_hull_meV_per_atom": 23, "magnetic_order": "none"}, "run_times": {"this_property": ["Our DFT code, r²SCAN single point with Bader charges (9 atoms, 432 k-points): 16 s on 16 vCPUs (AMD EPYC)."]}}